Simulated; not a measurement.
{"formula": "PbFeIO6", "space_group": "P312", "property": "magnetic ordering temperature, exchange couplings and magnons", "method": {"name": "r²SCAN fit to collinear orders' energies, with a classical Monte Carlo", "program": "The DFT code and UppASD 6.0.2", "known_error": "On insulators in our tests, it came within a quarter of the measured ordering temperature for 8 of 17, and was mostly too high."}, "notes": ["These values belong to the calculated collinear order, which may well not be the real one, and another order would have others.", "The couplings are from the energies of collinear orders, with the relaxed crystal held. 16 runs were made, in cells of up to 36 atoms. The k-meshes have 18 to 48 points.", "The model leaves out anisotropy, which can hold a collinear order against a small gain.", "The Curie–Weiss temperature is much rougher than an ordering temperature, and can have the wrong sign where couplings compete.", "A coupling's neighbours are the number of such pairs that an atom of its first site has, on average.", "With the same couplings, quantum spins S would have mean-field and Curie–Weiss temperatures (S + 1)/S times as large as these classical ones.", "For Cr, Mn, Fe and Ni, r²SCAN's couplings are about 1.2 to 2.2 times too strong (judging by Alaei et al., arXiv:2504.15764). Classical spins order too low, which partly hides that in the temperature.", "The values leave out spin–orbit coupling.", "The remaining notes are on the crystal's structure and ground state.", "r²SCAN can choose the wrong magnetic order, or give one to a crystal that really has none."], "caution": "Some of these results are doubtful; see the notes after them.", "values": {"neel_temperature_K": null, "mean_field_temperature_K": null, "curie_weiss_temperature_K": -51, "model_keeps_the_order": false, "magnon_bandwidth_meV": null, "mean_spins_with_what_they_induce_μB": {"Fe": 5.0}, "chief_couplings": [{"pair": "Fe–Fe", "distance_Å": 5.22, "neighbours": 6, "spins": "67% opposed", "J_meV": -1.71}, {"pair": "Fe–Fe", "distance_Å": 5.37, "neighbours": 2, "spins": "half opposed", "J_meV": -0.4}, {"pair": "Fe–Fe", "distance_Å": 7.49, "neighbours": 6, "spins": "83% opposed", "J_meV": -0.2}, {"pair": "Fe–Fe", "distance_Å": 7.49, "neighbours": 6, "spins": "17% opposed", "J_meV": -0.15}]}, "structure": {"cell": {"a": 5.225, "c": 5.367}, "sites": [["Pb", "1a", 0, 0, 0], ["Fe", "1d", "1/3", "2/3", 0.5], ["I", "1f", "2/3", "1/3", 0.5], ["O", "6l", 0.3889, 0.019, 0.7001]], "relaxed_in": "r²SCAN", "starting_structure": "a guess, made by putting other elements into another crystal's structure, and relaxing or resizing it with learned potentials"}, "ground_state": {"method": "r²SCAN", "program": "dft", "energy_above_hull_meV_per_atom": 0, "magnetic_order": "antiferromagnetic"}, "notes_on_the_results": {"notes": ["They are fitted to E = −Σ J e·e over pairs of unit vectors, so a positive J favours parallel spins. There are 5 couplings, out to 9.0 Å, which take in those of longer bonds. Of the couplings, 1 is too small to tell from none, and taken as none. The fit misses the energies by 0.06 meV per spin, where those energies span 8.5 meV per spin.", "All of one atom's couplings add up to: Fe +3.65 meV. In such a sum each counts as positive where it favours this order. In the model, parallel spins lie 8.4 meV per spin above this order, with the structure held.", "Cooled in UppASD, the model ends in a spiral or canted state, 0.94 meV per spin below this order. That gain is 34.0% of the cooled state's energy. In that state the Fe–Fe pairs at 5.22 Å that are parallel in this order have a mean cosine of −0.50, and the Fe–Fe pairs at 5.22 Å that are opposed in this order have a mean cosine of −0.50.", "In a classical Monte Carlo (UppASD) the cooled state orders at 9.8 K, against 21 K in mean field. Since that state isn't the collinear order that was calculated, neither of its temperatures is given as a value.", "The remaining notes are on the crystal's structure and ground state.", "Without a U, the gap in r²SCAN of a compound with moments on an open d shell can be several times too narrow."]}, "run_times": {"this_property": ["r²SCAN single point, 10 runs (36 atoms, spin-polarised): from 10 s (24 k-points) to 18 s (18 k-points) on 16 vCPUs (Intel Xeon), summing to 2.4 min.", "r²SCAN single point, 6 runs (18 atoms, spin-polarised): from 12 s (48 k-points) to 35 s (36 k-points) on 4 vCPUs (Intel Xeon), summing to 2.2 min.", "UppASD, classical Heisenberg Monte Carlo temperature scan with the model's ground state (4 spins and 40 couplings per cell, supercells of some thousands of spins): 28 s on 16 vCPUs (AMD EPYC).", "Together these used 54 vCPU-minutes."]}}